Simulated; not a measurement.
{"formula": "NiCu5Zn2", "space_group": "Pbam", "property": "relaxed structure and formation energy", "method": {"name": "r²SCAN", "program": "dft", "known_error": "On alloys and other crystals with few anions or none in our tests, it missed measured formation enthalpies by 0.05 eV per atom and volumes by 1.5% on average. Its competing phases and elements may have used any of our builds. Put on one zero, their energies agreed within 0.13 meV per atom in nine of ten, but about one magnetic run in fifty ended in another state."}, "notes": ["A learned potential took the relaxation's first steps, and DFT finished it. No distortion of lower symmetry was looked for, except any that an order of spins or orbitals brings, so the crystal may be unstable against one.", "The hull is built from a list of measured and predicted phases of these elements, in the same method. Most of those were relaxed by a learned potential and then loosely by DFT, which in a few left the potential's cell as it was.", "In our tests the cohesive energies of 22 transition metals missed by 0.4 eV per atom on average, and a compound carries its elements' errors in proportion.", "The states at the Fermi level are averaged over about 0.1 eV.", "A label such as Cu1 counts that element's sites, in the structure's order.", "The formation energy is relative to ferromagnetic fcc Ni, fcc Cu and hcp Zn.", "Our list of phases has no other structure of this formula, so none was compared."], "structure": {"cell": {"a": 5.104, "b": 10.192, "c": 3.601}, "sites": [["Ni", "2a", 0, 0, 0], ["Cu", "2c", 0, 0.5, 0], ["Cu", "4g", 0.0102, 0.2504, 0], ["Cu", "4h", 0.2444, 0.626, 0.5], ["Zn", "4h", 0.2379, 0.8783, 0.5]], "relaxed_in": "r²SCAN", "before_relaxation": {"source": "a calculated one from the Alexandria database", "space_group": "Pbam", "cell": {"a": 5.237, "b": 10.448, "c": 3.577}, "sites": [["Ni", "2a", 0, 0, 0], ["Cu", "2c", 0, 0.5, 0], ["Cu", "4g", 0.0081, 0.2503, 0], ["Cu", "4h", 0.2466, 0.6256, 0.5], ["Zn", "4h", 0.2395, 0.8779, 0.5]]}}, "values": {"formation_energy_eV_per_atom": -0.092, "energy_above_hull_meV_per_atom": 9, "cohesive_energy_eV_per_atom": 3.48, "band_gap_eV": 0.0, "states_at_fermi_level_per_eV_per_atom": 0.37, "unenhanced_sommerfeld_coefficient_mJ_per_K2_per_mol_of_atoms": 0.87, "density_g_per_cm3": 8.99, "volume_Å3_per_atom": 11.71, "magnetic_order": "none", "dimensions_of_bonding": 3, "is_polar": false, "nearest_neighbours_Å": {"Ni–Zn": 2.5, "Cu–Zn": 2.52, "Cu–Cu": 2.53}, "neighbours": {"Ni": "4 Zn at 2.50 Å and 8 Cu (4 at 2.55 and 4 at 2.57 Å) [cuboctahedron]", "Cu1": "6 Cu at 2.54 Å, 2 Ni at 2.55 Å and 4 Zn at 2.56 Å [cuboctahedron]", "Cu2": "7 Cu (2 at 2.53, 1 at 2.54 and 4 at 2.55 Å), 1 Ni at 2.55 Å and 4 Zn (2 at 2.56 and 2 at 2.57 Å) [cuboctahedron]", "Cu3": "4 Zn at 2.52 to 2.59 Å, 6 Cu (2 at 2.53, 2 at 2.54 and 2 at 2.55 Å) and 2 Ni at 2.57 Å [cuboctahedron]", "Zn": "2 Ni at 2.50 Å and 10 Cu at 2.52 to 2.59 Å [cuboctahedron]"}, "shortest_distances_of_other_pairs_Å": {"Zn–Zn": 3.47, "Ni–Ni": 3.6}, "lowest_mixture_of_other_formulas": [{"formula": "Cu3Zn", "space_group": "Pm-3m", "share_of_atoms": 0.5, "formation_energy_eV_per_atom": -0.076, "structure_is_by_analogy": true}, {"formula": "NiZn", "space_group": "P4/mmm", "share_of_atoms": 0.25, "formation_energy_eV_per_atom": -0.254, "structure_is_from": "the Materials Project"}, {"formula": "Cu", "share_of_atoms": 0.25}], "energy_above_that_mixture_meV_per_atom": 9}, "notes_on_the_results": {"notes": ["The relaxed crystal is itself among the listed phases, one from Alexandria.", "No lower state came from starting with parallel or opposed spins."]}, "run_times": {"relaxation_and_ground_state": ["The learned potential PET-OMat, first guess at the structure, which DFT may not use (16 atoms): 12 s on 4 vCPUs (AMD EPYC).", "r²SCAN single point, 3 runs (16 atoms): from 30 s (180 k-points, light settings) to 38 s (60 k-points, spin-polarised) on 4 vCPUs (Intel Xeon), summing to 99 s.", "r²SCAN single point, 9 runs: from 10 s (16 atoms, 180 k-points, spin-polarised, light settings) to 1.8 min (32 atoms, 96 k-points, spin-polarised, light settings) on 16 vCPUs, summing to 5.3 min.", "r²SCAN relaxation (16 atoms, 210 k-points, 6 steps): 31 s on 16 vCPUs (Intel Xeon).", "r²SCAN single point with band energies (16 atoms, 240 k-points, bands at 228 k-points): 44 s on 16 vCPUs (Intel Xeon).", "Together these used 1.9 vCPU-hours."]}}